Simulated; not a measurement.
{"formula": "CaPb2SnCl8", "space_group": "P2/m", "property": "band gap", "method": {"name": "HSE06, without phonons or spin–orbit coupling, but for the values that name the coupling", "program": "dft", "known_error": "In our tests on ten halides of Tl or Pb, HSE06 without spin–orbit coupling missed the measured gap by 0.3 eV on average, either way."}, "notes": ["HSE06's band edges were sought on its k-mesh, at points where the ground state's bands lie at or near their edges, and where its own levels pointed to a narrower gap. So a place that symmetry doesn't fix is usually taken from those bands, and is only rough.", "The change that spin–orbit coupling makes to the gap is from HSE06 made self-consistent with it.", "In our tests on five halides of Tl or Pb, HSE06's gap with the coupling was 0.4 to 1.0 eV narrower than the measured one.", "Coordinates of k are in the reciprocal axes of the conventional cell."], "structure": {"cell": {"a": 6.422, "b": 8.576, "c": 6.568, "beta": 90.06}, "sites": [["Ca", "1a", 0, 0, 0], ["Pb", "2l", 0.5, 0.2466, 0.5], ["Sn", "1b", 0, 0.5, 0], ["Cl", "2m", 0.2405, 0, 0.6568], ["Cl", "2n", 0.2469, 0.5, 0.6468], ["Cl", "4o", 0.2397, 0.2421, 0.1411]], "relaxed_in": "r²SCAN+rVV10", "starting_structure": "a calculated one from the Alexandria database"}, "values": {"band_gap_eV": 3.72, "gap_type": "indirect", "valence_top_at": "zone-boundary point k = (0, 0.5, 0)", "conduction_bottom_at": "near k = (0.27, 0, 0)", "least_direct_gap_eV": 4.05, "least_direct_gap_at": "near k = (0.15, 0, −0.06)", "band_gap_with_spin_orbit_eV": 3.17, "least_direct_gap_with_spin_orbit_eV": 3.48}, "ground_state": {"method": "r²SCAN+rVV10", "program": "dft", "energy_above_hull_meV_per_atom": 61, "band_gap_eV": 3.19, "band_gap_with_spin_orbit_eV": 2.64, "magnetic_order": "none"}, "run_times": {"this_property": ["HSE06 single point with band energies, 2 runs (12 atoms): 19 s (12 k-points, bands at 4 k-points) and 21 s (16 k-points, bands at 9 k-points) on 16 vCPUs (Intel Xeon).", "HSE06+SOC single point with band energies (12 atoms, 12 k-points, bands at 4 k-points): 65 s on 16 vCPUs (Intel Xeon).", "Together these used 28 vCPU-minutes."]}}